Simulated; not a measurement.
{"material": "amorphous Al₀.₉Hf₀.₁O₁.₅₅ on monolayer MoS₂", "family": "amorphous insulators on monolayer channels", "design": {"channel": "MoS2", "host": "Al", "guest": "Hf", "share": 0.1, "nitrogen": 0}, "what": "one periodic stack of amorphous Al₀.₉Hf₀.₁O₁.₅₅ and monolayer MoS₂, with two interfaces", "formula": "Al46Hf5Mo12H8O83S24", "method": "A stack is periodic, with one perfect trigonal prismatic sheet of 12 formula units between the two faces of a film of the insulator. The film was melted and quenched alone by the learned potential PET-MAD, with every mass set to 25 u, and four hydrogens on each face, which extra anions balance (two H₂O in an oxide). Restraints kept it within 21 Å, the anions apart, and each hydrogen on an anion near its face. That potential, with D3's dispersion, laid the sheet on the film and set the stack's height. Then r²SCAN+rVV10 relaxed its atoms for up to about eight steps at Γ, and r²SCAN at one other k-point lined up the sheet and the film's middle by the potentials at their atoms. The insulator's edges are medians over 6 cells of the glass alone, which PET-MAD quenched and r²SCAN relaxed. They are from PBE0 with 1/ε∞ of exact exchange, in one snapshot of PET-MAD's zero-point and 300 K vibrations. The sheet is cut from the 2H crystal, as r²SCAN+rVV10 relaxes that. Its edges are the free sheet's in HSE06, each moved as spin–orbit coupling moves r²SCAN's. The code is our DFT code, but for the crystal, the spin–orbit shifts and the glass's ε∞, which are VASP's.", "check_against_measurements": {"summary": "This method failed its check, against 20 barriers for holes by photoemission on MoS₂ and WS₂ of one or more layers. A change of insulator was 1.31 eV off (root mean square), where 0.5 was allowed and predicting no change gives 1.28. The values were 1.0 eV off, and the worst, one each of TiO₂ and ZnO, 2.5 eV. Three changes of channel on silica were 0.95 eV off, against 0.57. Six conduction edges by internal photoemission were from 0.4 eV too low to 1.4 eV too high. These figures are from before hydrogen was tethered to the anions in the melt. The channel's gap, which the barrier for electrons subtracts, is unchecked, as are the density, the permittivity and the bonds.", "properties": {}}, "caveats": ["The barriers rest on the dipoles of the film's faces, which the potential and the assumed amount of hydrogen set, and the standard errors leave that out. The potential feels no long-range field, and nothing keeps a film unpolarised. So a stack's barriers are for the film's middle, between faces whose own can differ by 2 eV. An insulator that is grown on a sheet may meet it quite differently, and its screening of the sheet's gap isn't included.", "A stack has a gap if r²SCAN gives it over 0.3 eV at its one k-point. The others are averaged in, and the mean is unsound if they are the majority.", "By our own rule, a cell is partly crystallised if its cations' strongest Bragg peak is over half a perfect crystal's. Glassy ones have 0.15 to 0.4 of it, and some lie between.", "The hybrid's gaps of these glasses can miss those of real films by about 2 eV either way. Silica's is 9.9 eV against a measured 8.9 (Afanas'ev and Stesmans, 2000).", "The quick quench leaves defects in some films, such as molecules of water, or silicon with under four anions."], "against_photoemission": "This very pair wasn't compared. In the check's Al₂O₃ on monolayer MoS₂, the insulator's conduction edge over the channel's valence edge is 0.31 eV above one group's measured value, and the barrier for holes is 0.61 eV below one group's measured value. In the check's Al₂O₃ on multilayer MoS₂, the barrier for holes is within 0.1 eV of the median of 2 series of measurements (whose values span 0.0 eV). This design may miss by another amount.", "this_stack": {"electron_barrier_ev": 2.073, "hole_barrier_ev": 2.946, "r2scan_gap_at_one_k_point_ev": 2.11}, "mean_of_all_stacks": {"electron_barrier_ev": 2.239, "hole_barrier_ev": 2.779, "percent_with_a_gap": 100.0}, "partly_crystallised": false, "strongest_bragg_peak_of_the_cations": 0.263, "closest_pair_across_without_hydrogen": {"atoms": "S–O", "angstrom": 2.82}, "hydrogens_on_no_anion": 0, "oxygens_with_two_or_more_hydrogens": 0, "quench_ps": 13.8, "structure_from_learned_potential": {"lattice_angstrom": [[11.0, 0.0, 0.0], [-5.5, 9.526, 0.0], [0.0, 0.0, 25.945]], "sites_fractional": [["Mo", 0.1622, 0.6491, 0.0647], ["S", 0.8291, 0.3179, 0.004], ["S", 0.8292, 0.3166, 0.1239], ["Mo", 0.3305, 0.9842, 0.0629], ["S", 0.9954, 0.6481, 0.0052], ["S", 0.995, 0.6514, 0.1241], ["Mo", 0.1623, 0.1514, 0.0629], ["S", 0.8281, 0.817, 0.0039], ["S", 0.8298, 0.8184, 0.1236], ["Mo", 0.3292, 0.4833, 0.0638], ["S", 0.9946, 0.1509, 0.0034], ["S", 0.9962, 0.1507, 0.1235], ["Mo", 0.4964, 0.8169, 0.0639], ["S", 0.1625, 0.4839, 0.0042], ["S", 0.1626, 0.4819, 0.1241], ["Mo", 0.495, 0.3177, 0.064], ["S", 0.1623, 0.9829, 0.003], ["S", 0.1627, 0.9829, 0.1213], ["Mo", 0.6624, 0.6508, 0.0642], ["S", 0.3299, 0.3183, 0.0033], ["S", 0.3278, 0.3167, 0.1236], ["Mo", 0.8293, 0.9845, 0.0637], ["S", 0.4962, 0.6504, 0.0041], ["S", 0.4955, 0.6502, 0.124], ["Mo", 0.6621, 0.1509, 0.0637], ["S", 0.3283, 0.8145, 0.0044], ["S", 0.3305, 0.8189, 0.1236], ["Mo", 0.8282, 0.4832, 0.0646], ["S", 0.4965, 0.1529, 0.0039], ["S", 0.4949, 0.1508, 0.1235], ["Mo", 0.9943, 0.8157, 0.0633], ["S", 0.6628, 0.4845, 0.0044], ["S", 0.6613, 0.4842, 0.1242], ["Mo", 0.9958, 0.3169, 0.0638], ["S", 0.6623, 0.984, 0.0039], ["S", 0.663, 0.9846, 0.1237], ["O", 0.2108, 0.6909, 0.4349], ["Al", 0.4366, 0.5577, 0.4359], ["O", 0.6258, 0.0289, 0.5323], ["O", 0.375, 0.5611, 0.6796], ["O", 0.6828, 0.3666, 0.7558], ["Hf", 0.2027, 0.0515, 0.6555], ["O", 0.1527, 0.3917, 0.3116], ["O", 0.3043, 0.2831, 0.4827], ["Al", 0.7944, 0.3095, 0.7957], ["O", 0.3927, 0.0751, 0.5188], ["Al", 0.0371, 0.2834, 0.7325], ["O", 0.8826, 0.2268, 0.3598], ["O", 0.1311, 0.0081, 0.4455], ["Hf", 0.3721, 0.391, 0.719], ["O", 0.3626, 0.2445, 0.6752], ["Al", 0.6137, 0.979, 0.6747], ["Al", 0.8712, 0.3786, 0.361], ["Al", 0.2285, 0.2576, 0.8155], ["O", 0.5925, 0.1356, 0.6692], ["O", 0.1532, 0.9656, 0.729], ["O", 0.2171, 0.0668, 0.5756], ["O", 0.0518, 0.7848, 0.7966], ["O", 0.8245, 0.5999, 0.3169], ["O", 0.7887, 0.4952, 0.5143], ["Al", 0.6651, 0.3185, 0.6907], ["O", 0.075, 0.7865, 0.5175], ["O", 0.7711, 0.0763, 0.6365], ["O", 0.3459, 0.9648, 0.8122], ["O", 0.9398, 0.113, 0.5555], ["O", 0.9378, 0.7111, 0.6856], ["Al", 0.5578, 0.1656, 0.391], ["Al", 0.1943, 0.971, 0.7979], ["Al", 0.3346, 0.2007, 0.535], ["O", 0.8216, 0.8286, 0.3623], ["O", 0.8288, 0.3529, 0.6678], ["Al", 0.387, 0.4743, 0.5352], ["O", 0.3544, 0.4277, 0.3885], ["O", 0.2167, 0.3671, 0.5648], ["Al", 0.7398, 0.2165, 0.6169], ["O", 0.2157, 0.2089, 0.3247], ["Al", 0.0151, 0.8399, 0.462], ["O", 0.9173, 0.3292, 0.5845], ["O", 0.3785, 0.5641, 0.2759], ["Al", 0.6553, 0.4638, 0.3472], ["O", 0.715, 0.6193, 0.5762], ["O", 0.5152, 0.8793, 0.8154], ["O", 0.5442, 0.5647, 0.4885], ["Al", 0.3347, 0.8025, 0.7951], ["Al", 0.6745, 0.7511, 0.7294], ["Al", 0.331, 0.4062, 0.3202], ["Al", 0.1183, 0.059, 0.2833], ["O", 0.6898, 0.3189, 0.3488], ["O", 0.889, 0.2201, 0.4792], ["Al", 0.5757, 0.1507, 0.5152], ["Al", 0.0423, 0.223, 0.335], ["O", 0.3358, 0.7467, 0.3377], ["Al", 0.5164, 0.8382, 0.5576], ["O", 0.1778, 0.255, 0.7474], ["Hf", 0.2519, 0.1931, 0.4138], ["O", 0.6467, 0.2626, 0.5704], ["O", 0.2018, 0.868, 0.6229], ["O", 0.6596, 0.4439, 0.6472], ["Al", 0.2479, 0.916, 0.5527], ["O", 0.6761, 0.5134, 0.4103], ["Al", 0.2447, 0.6572, 0.4954], ["Al", 0.5182, 0.0343, 0.8457], ["O", 0.7111, 0.531, 0.8421], ["O", 0.05, 0.8862, 0.301], ["Hf", 0.0468, 0.332, 0.5309], ["Al", 0.7342, 0.812, 0.4221], ["Al", 0.7865, 0.0308, 0.5128], ["O", 0.9502, 0.0666, 0.2949], ["Al", 0.0688, 0.7071, 0.6457], ["Al", 0.601, 0.4517, 0.791], ["O", 0.6605, 0.193, 0.8341], ["O", 0.1345, 0.6353, 0.2345], ["O", 0.7313, 0.7625, 0.2548], ["Al", 0.512, 0.6818, 0.6367], ["O", 0.3101, 0.7674, 0.7306], ["O", 0.4123, 0.3397, 0.792], ["Al", 0.9622, 0.6015, 0.5376], ["O", 0.1765, 0.3696, 0.8411], ["O", 0.9008, 0.4588, 0.423], ["Al", 0.2516, 0.6085, 0.7036], ["Al", 0.9424, 0.7715, 0.346], ["O", 0.6754, 0.7089, 0.6619], ["O", 0.0372, 0.282, 0.6637], ["Al", 0.5584, 0.6565, 0.2859], ["Al", 0.7971, 0.9036, 0.3043], ["O", 0.0176, 0.0256, 0.652], ["O", 0.1761, 0.0904, 0.8332], ["Al", 0.6913, 0.6954, 0.5216], ["O", 0.5162, 0.8467, 0.6273], ["O", 0.9496, 0.4658, 0.8215], ["Al", 0.8943, 0.1528, 0.4201], ["O", 0.5472, 0.7332, 0.4092], ["O", 0.7846, 0.9827, 0.4429], ["Al", 0.6442, 0.4268, 0.5747], ["O", 0.4656, 0.3649, 0.5605], ["O", 0.4718, 0.9957, 0.9096], ["O", 0.4123, 0.1829, 0.3853], ["Al", 0.9454, 0.1165, 0.6245], ["O", 0.0598, 0.1877, 0.4008], ["O", 0.079, 0.538, 0.5243], ["Al", 0.7407, 0.433, 0.4514], ["O", 0.6123, 0.8307, 0.3135], ["Al", 0.977, 0.8192, 0.741], ["O", 0.1989, 0.1266, 0.2263], ["O", 0.4592, 0.6377, 0.5727], ["O", 0.2009, 0.6596, 0.8308], ["Al", 0.0275, 0.6491, 0.8389], ["O", 0.3085, 0.5404, 0.4836], ["O", 0.1254, 0.5833, 0.6556], ["O", 0.0022, 0.7419, 0.404], ["O", 0.8829, 0.2399, 0.762], ["O", 0.6805, 0.847, 0.5336], ["O", 0.538, 0.4923, 0.3101], ["O", 0.0276, 0.5364, 0.3401], ["O", 0.827, 0.7735, 0.4713], ["O", 0.1474, 0.4715, 0.7466], ["O", 0.5724, 0.5624, 0.7472], ["O", 0.3415, 0.8069, 0.5366], ["O", 0.0025, 0.6915, 0.8997], ["O", 0.6314, 0.2437, 0.4551], ["Hf", 0.2086, 0.594, 0.2947], ["Al", 0.1211, 0.4764, 0.8153], ["O", 0.9324, 0.6103, 0.6025], ["O", 0.5604, 0.0121, 0.3832], ["Al", 0.9934, 0.4097, 0.6436], ["O", 0.6137, 0.8723, 0.7245], ["O", 0.8338, 0.8262, 0.7578], ["Al", 0.0578, 0.617, 0.4032], ["Al", 0.7821, 0.6322, 0.6408], ["Al", 0.5018, 0.8419, 0.3647], ["H", 0.7808, 0.7394, 0.2296], ["H", 0.1293, 0.6649, 0.2002], ["H", 0.19, 0.0704, 0.1967], ["H", 0.8698, 0.5792, 0.2892], ["H", 0.9448, 0.7338, 0.9025], ["H", 0.5722, 0.8906, 0.7836], ["H", 0.7072, 0.4817, 0.8731], ["H", 0.3734, 0.9362, 0.9159]]}, "structure_after_r2scan": {"lattice_angstrom": [[11.0, 0.0, 0.0], [-5.5, 9.526, 0.0], [0.0, 0.0, 25.945]], "sites_fractional": [["Mo", 0.2033, 0.6278, 0.0652], ["S", 0.8692, 0.2945, 0.0043], ["S", 0.87, 0.2951, 0.125], ["Mo", 0.371, 0.9619, 0.0642], ["S", 0.0373, 0.6264, 0.0046], ["S", 0.0352, 0.6285, 0.1239], ["Mo", 0.2027, 0.1282, 0.0641], ["S", 0.8687, 0.7946, 0.0041], ["S", 0.8703, 0.7952, 0.1246], ["Mo", 0.3693, 0.4611, 0.0649], ["S", 0.036, 0.1285, 0.004], ["S", 0.036, 0.1282, 0.1243], ["Mo", 0.5366, 0.7949, 0.0649], ["S", 0.2033, 0.4617, 0.0045], ["S", 0.2025, 0.4607, 0.1253], ["Mo", 0.5361, 0.2951, 0.0652], ["S", 0.2038, 0.9614, 0.0036], ["S", 0.2028, 0.96, 0.1232], ["Mo", 0.7029, 0.6281, 0.0647], ["S", 0.3701, 0.2954, 0.0044], ["S", 0.3684, 0.294, 0.1249], ["Mo", 0.8695, 0.9619, 0.0644], ["S", 0.536, 0.6279, 0.0047], ["S", 0.5364, 0.628, 0.1252], ["Mo", 0.7029, 0.1285, 0.065], ["S", 0.3696, 0.7936, 0.0047], ["S", 0.3703, 0.7955, 0.125], ["Mo", 0.8693, 0.461, 0.0646], ["S", 0.5379, 0.1306, 0.005], ["S", 0.5359, 0.128, 0.1252], ["Mo", 0.0359, 0.794, 0.0636], ["S", 0.7026, 0.4613, 0.0044], ["S", 0.7031, 0.4619, 0.1251], ["Mo", 0.0363, 0.2948, 0.0645], ["S", 0.7022, 0.9618, 0.0044], ["S", 0.7035, 0.9617, 0.125], ["O", 0.2014, 0.6972, 0.4353], ["Al", 0.4269, 0.5628, 0.4356], ["O", 0.6171, 0.0362, 0.5315], ["O", 0.3627, 0.568, 0.68], ["O", 0.6712, 0.3728, 0.7556], ["Hf", 0.1916, 0.0571, 0.6551], ["O", 0.1444, 0.3973, 0.3101], ["O", 0.2955, 0.2875, 0.4812], ["Al", 0.7809, 0.3152, 0.7963], ["O", 0.3828, 0.0814, 0.5188], ["Al", 0.025, 0.2914, 0.7326], ["O", 0.8764, 0.2336, 0.3583], ["O", 0.124, 0.0128, 0.4442], ["Hf", 0.3607, 0.3968, 0.7184], ["O", 0.3512, 0.2498, 0.6749], ["Al", 0.6025, 0.9854, 0.6744], ["Al", 0.8633, 0.3846, 0.36], ["Al", 0.2165, 0.2654, 0.8151], ["O", 0.5806, 0.1412, 0.6691], ["O", 0.1404, 0.971, 0.729], ["O", 0.2066, 0.073, 0.5754], ["O", 0.039, 0.7921, 0.7977], ["O", 0.8133, 0.6027, 0.3177], ["O", 0.7801, 0.5018, 0.5138], ["Al", 0.6533, 0.3243, 0.6904], ["O", 0.0658, 0.7931, 0.5177], ["O", 0.7599, 0.0823, 0.6363], ["O", 0.3329, 0.9713, 0.8117], ["O", 0.9289, 0.1189, 0.5552], ["O", 0.9263, 0.7167, 0.6857], ["Al", 0.5497, 0.1714, 0.3905], ["Al", 0.1817, 0.9784, 0.7979], ["Al", 0.3235, 0.2071, 0.5346], ["O", 0.8133, 0.8343, 0.3621], ["O", 0.8166, 0.3583, 0.6672], ["Al", 0.3784, 0.4822, 0.5353], ["O", 0.3437, 0.4347, 0.3875], ["O", 0.2071, 0.3707, 0.5638], ["Al", 0.729, 0.2222, 0.6164], ["O", 0.2089, 0.2151, 0.3223], ["Al", 0.0065, 0.8459, 0.4619], ["O", 0.9071, 0.334, 0.5841], ["O", 0.3715, 0.5712, 0.2753], ["Al", 0.6432, 0.4656, 0.3471], ["O", 0.7051, 0.6256, 0.576], ["O", 0.4993, 0.8818, 0.8149], ["O", 0.5348, 0.5717, 0.4884], ["Al", 0.3189, 0.8077, 0.7949], ["Al", 0.6622, 0.7558, 0.7292], ["Al", 0.3227, 0.4129, 0.3189], ["Al", 0.1108, 0.0602, 0.283], ["O", 0.6813, 0.3233, 0.3484], ["O", 0.8832, 0.2276, 0.4776], ["Al", 0.5655, 0.1571, 0.5148], ["Al", 0.035, 0.2282, 0.3331], ["O", 0.3291, 0.7516, 0.3386], ["Al", 0.5074, 0.8451, 0.557], ["O", 0.1664, 0.2634, 0.7468], ["Hf", 0.2438, 0.1983, 0.4126], ["O", 0.6372, 0.2693, 0.57], ["O", 0.1916, 0.874, 0.6228], ["O", 0.6485, 0.45, 0.647], ["Al", 0.2383, 0.9226, 0.5527], ["O", 0.6662, 0.5176, 0.4099], ["Al", 0.2354, 0.663, 0.4956], ["Al", 0.5036, 0.037, 0.8454], ["O", 0.6961, 0.5369, 0.842], ["O", 0.0422, 0.8887, 0.3025], ["Hf", 0.0373, 0.3378, 0.5303], ["Al", 0.726, 0.8177, 0.422], ["Al", 0.7773, 0.0371, 0.512], ["O", 0.9431, 0.0703, 0.2935], ["Al", 0.058, 0.7134, 0.6458], ["Al", 0.5879, 0.4567, 0.7908], ["O", 0.6451, 0.1962, 0.8336], ["O", 0.1388, 0.6524, 0.2344], ["O", 0.7241, 0.7674, 0.2545], ["Al", 0.5001, 0.6891, 0.637], ["O", 0.2944, 0.7732, 0.7304], ["O", 0.3995, 0.3452, 0.7916], ["Al", 0.9527, 0.608, 0.5376], ["O", 0.1643, 0.3776, 0.8403], ["O", 0.891, 0.463, 0.4223], ["Al", 0.2384, 0.6145, 0.7036], ["Al", 0.9317, 0.7736, 0.3467], ["O", 0.6632, 0.7144, 0.6616], ["O", 0.0253, 0.2886, 0.6638], ["Al", 0.5509, 0.6619, 0.2854], ["Al", 0.7895, 0.9084, 0.3038], ["O", 0.0073, 0.0325, 0.6514], ["O", 0.1625, 0.0976, 0.8327], ["Al", 0.6825, 0.7018, 0.5214], ["O", 0.5061, 0.8543, 0.6266], ["O", 0.9348, 0.4723, 0.8224], ["Al", 0.8871, 0.1585, 0.4186], ["O", 0.5392, 0.7395, 0.4095], ["O", 0.7772, 0.989, 0.4423], ["Al", 0.6341, 0.4332, 0.5746], ["O", 0.4558, 0.3714, 0.5596], ["O", 0.4555, 0.9927, 0.9088], ["O", 0.4056, 0.1907, 0.3839], ["Al", 0.9344, 0.1237, 0.6244], ["O", 0.051, 0.19, 0.3987], ["O", 0.0698, 0.5444, 0.5248], ["Al", 0.7317, 0.4388, 0.4511], ["O", 0.6048, 0.8355, 0.3135], ["Al", 0.9648, 0.8242, 0.7413], ["O", 0.1892, 0.1095, 0.2245], ["O", 0.4488, 0.6442, 0.573], ["O", 0.186, 0.6665, 0.8316], ["Al", 0.012, 0.6552, 0.8402], ["O", 0.2987, 0.5459, 0.4832], ["O", 0.1139, 0.5889, 0.6551], ["O", 0.9903, 0.7442, 0.4049], ["O", 0.8717, 0.2473, 0.7629], ["O", 0.6706, 0.8532, 0.5327], ["O", 0.5281, 0.4962, 0.3095], ["O", 0.0214, 0.5426, 0.3402], ["O", 0.8186, 0.78, 0.4714], ["O", 0.1322, 0.4794, 0.7468], ["O", 0.5602, 0.5673, 0.7467], ["O", 0.3325, 0.8134, 0.5364], ["O", 0.9806, 0.6915, 0.9013], ["O", 0.6213, 0.2497, 0.4548], ["Hf", 0.2028, 0.6024, 0.295], ["Al", 0.1061, 0.4832, 0.8157], ["O", 0.9223, 0.6165, 0.6025], ["O", 0.5536, 0.0185, 0.3831], ["Al", 0.9814, 0.4161, 0.6431], ["O", 0.6009, 0.8763, 0.7236], ["O", 0.8209, 0.8302, 0.7576], ["Al", 0.049, 0.6216, 0.4034], ["Al", 0.7707, 0.6383, 0.6408], ["Al", 0.4954, 0.8481, 0.3648], ["H", 0.7723, 0.7491, 0.2272], ["H", 0.1387, 0.7138, 0.2083], ["H", 0.1899, 0.0438, 0.2004], ["H", 0.8486, 0.5868, 0.2859], ["H", 0.9355, 0.747, 0.9036], ["H", 0.5574, 0.8933, 0.7837], ["H", 0.6913, 0.4975, 0.8753], ["H", 0.3602, 0.9217, 0.9153]]}, "definitions": "The barrier for holes is the channel's valence edge less the insulator's, and that for electrons is the insulator's conduction edge less the channel's. By our own rule, the glass's valence edge passes over one filled level for every 20 anions, which in oxides usually puts it 0.2 to 0.7 eV under the highest, and with nitrogen can put it further. Its conduction edge passes over up to as many empty levels that are spread over fewer than ten atoms.", "run_times": ["r²SCAN and HSE06 on the channel in our DFT code, 2 runs (3 to 12 atoms): 8 to 30 s each on 16 vCPUs (AMD EPYC, Intel Xeon).", "melt, quench and vibrations of the glass with PET-MAD, 6 runs (120 atoms): 1,011 to 3,952 s each on 4 vCPUs (AMD EPYC, Intel Xeon).", "r²SCAN relaxation of the glass in our DFT code, 6 runs (120 atoms): 106 to 282 s each on 16 vCPUs (AMD EPYC, Intel Xeon).", "levels of the glass in our DFT code, once with HSE06 and twice with dielectric-dependent PBE0, 6 runs (120 atoms): 231 to 403 s each on 16 vCPUs (AMD EPYC, Intel Xeon).", "melt and quench of the film with PET-MAD, 16 runs (142 atoms): 1,057 to 2,315 s each on 4 vCPUs (AMD EPYC, Intel Xeon).", "relaxation of the sheet on the film with PET-MAD and D3, 16 runs (178 atoms): 327 to 498 s each on 4 vCPUs (Intel Xeon).", "r²SCAN+rVV10 relaxation of the stack in our DFT code, 16 runs (178 atoms): 44 to 148 s each on 16 vCPUs (AMD EPYC, Intel Xeon)."]}